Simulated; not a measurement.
{"formula": "YTe3", "space_group": "Cmcm", "property": "relaxed structure and ground state", "method": {"name": "B3LYP", "program": "dft", "in_general": "The crystal is relaxed with density functional theory in a plane-wave PAW code, using B3LYP, a hybrid functional that was fitted to molecules, with a fifth of exact exchange, with spin. DFT starts from a learned potential's guess (PET-MAD or PET-OMat) where that lies near the starting structure, and from the starting structure too where the guess goes far. A few collinear magnetic orders are tried wherever a moment survives, and the relaxation keeps the starting symmetry unless such an order lowers it. All this is at 0 K, for perfectly ordered crystals, without zero-point energy, spin–orbit coupling, a Hubbard U or long-range dispersion forces. Here r²SCAN relaxes each crystal first and searches its magnetic orders. B3LYP then relaxes it again on a coarser k-mesh, and its energy is corrected to the usual mesh by the change that r²SCAN shows between the two. In HSE06, where we tested it, that leaves an error of about 2 meV per atom in an insulator, and up to 20 in a metal. Where both functionals give a crystal no moments and a gap of over 0.15 eV, and r²SCAN shows that the coarser mesh displaces its structure, that is corrected in the same way."}, "notes": ["B3LYP began from r²SCAN's result, and ran on a coarser k-mesh. Its energy is corrected to the usual mesh by the change that r²SCAN shows between the two, which in a metal leaves it uncertain by 5 to 20 meV per atom."], "caution": "Some of these results are doubtful; see the notes after them.", "values": {"volume_Å3_per_atom": 40.9, "density_g_per_cm3": 4.79, "formation_energy_eV_per_atom": -0.986, "band_gap_eV": 0.0, "magnetic_order": "none"}, "structure": {"cell": {"a": 4.42, "b": 33.73, "c": 4.389}, "sites": [["Y", "4c", 0, 0.1884, 0.25], ["Te", "4c", 0, 0.2842, 0.25], ["Te", "4c", 0, 0.6134, 0.25], ["Te", "4c", 0, 0.8871, 0.25]], "relaxed_in": "B3LYP", "starting_structure": "a calculated one from the Materials Project", "before_relaxation": {"space_group": "Cmcm", "cell": {"a": 4.337, "b": 26.363, "c": 4.338}, "sites": [["Y", "4c", 0, 0.1716, 0.25], ["Te", "4c", 0, 0.2932, 0.25], ["Te", "4c", 0, 0.5756, 0.25], ["Te", "4c", 0, 0.9244, 0.25]]}}, "notes_on_the_results": {"notes": ["Relaxed YTe₃: space group Cmcm, 8 atoms in the primitive cell, 40.90 Å³ per atom, 4.79 g/cm³", "Neighbours: Y has 9 Te (1 at 3.23, 4 at 3.25 and 4 at 3.36 Å). Te1 has 5 Y (1 at 3.23 and 4 at 3.25 Å). Te2 has 4 Te at 3.11 Å and 2 Y at 3.36 Å. Te3 has 4 Te at 3.11 Å and 2 Y at 3.36 Å.", "The strongest bonds, judged by their lengths, form layers, and the shortest contact between those is Te–Te at 7.93 Å.", "Formation energy: −0.986 eV per atom, from hcp Y (space group P6_3/mmc, antiferromagnetic in the lowest state that our search found in B3LYP, unlike the real metal) and trigonal Te (space group P3_121).", "Magnetism: no moments. No lower state with moments came from a search in r²SCAN.", "r²SCAN had relaxed the crystal to 30.92 Å³ per atom.", "Band gap (B3LYP): none, so it is a metal."], "on_the_method": {"caveats": ["Its layers, chains or molecules are all but unbound in this functional, so its volume probably depends on where the relaxation stopped."]}}, "run_times": {"this_calculation": ["r²SCAN single point, 6 runs (8 atoms): from 5 s (60 k-points) to 12 s (256 k-points) on 4 vCPUs (AMD EPYC), summing to 49 s.", "r²SCAN relaxation, 2 runs (8 atoms): 14 s (144 k-points, 7 steps) and 16 s (480 k-points, 6 steps) on 16 vCPUs (AMD EPYC).", "B3LYP relaxation, 3 runs (8 atoms): from 6.2 min (60 k-points, 4 steps) to 37 min (72 k-points, 15 steps) on 16 vCPUs, summing to 59 min.", "Together these used 16 vCPU-hours."]}}